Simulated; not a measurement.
{"formula": "CaLaNi4Si2", "space_group": "P-6m2", "property": "relaxed structure and formation energy", "method": {"name": "r²SCAN", "program": "dft", "known_error": "On alloys and other crystals with few anions or none in our tests, it missed measured formation enthalpies by 0.05 eV per atom and volumes by 1.5% on average. Its competing phases and elements may have used any of our builds. Put on one zero, their energies agreed within 0.13 meV per atom in nine of ten, but about one magnetic run in fifty ended in another state."}, "notes": ["A learned potential took the relaxation's first steps, and DFT finished it. No distortion of lower symmetry was looked for, except any that an order of spins or orbitals brings, so the crystal may be unstable against one.", "The hull is built from a list of measured and predicted phases of these elements, in the same method. Most of those were relaxed by a learned potential and then loosely by DFT, which in a few left the potential's cell as it was.", "In our tests the cohesive energies of 22 transition metals missed by 0.4 eV per atom on average, and a compound carries its elements' errors in proportion.", "The states at the Fermi level are averaged over about 0.1 eV.", "A label such as Ni1 counts that element's sites, in the structure's order.", "Our list of phases has no other structure of this formula, so none was compared."], "structure": {"cell": {"a": 3.988, "c": 9.92}, "sites": [["Ca", "1a", 0, 0, 0], ["La", "1d", "1/3", "2/3", 0.5], ["Ni", "2g", 0, 0, 0.2882], ["Ni", "2h", "1/3", "2/3", 0.2067], ["Si", "2i", "2/3", "1/3", 0.2454]], "relaxed_in": "r²SCAN", "before_relaxation": {"source": "a calculated one from the Open Quantum Materials Database", "space_group": "P-6m2", "cell": {"a": 4.008, "c": 9.885}, "sites": [["Ca", "1a", 0, 0, 0], ["La", "1d", "1/3", "2/3", 0.5], ["Ni", "2g", 0, 0, 0.2911], ["Ni", "2h", "1/3", "2/3", 0.2036], ["Si", "2i", "2/3", "1/3", 0.2465]]}}, "values": {"formation_energy_eV_per_atom": -0.593, "energy_above_hull_meV_per_atom": 10, "cohesive_energy_eV_per_atom": 4.84, "band_gap_eV": 0.0, "states_at_fermi_level_per_eV_per_atom": 0.54, "unenhanced_sommerfeld_coefficient_mJ_per_K2_per_mol_of_atoms": 1.28, "density_g_per_cm3": 5.71, "volume_Å3_per_atom": 17.08, "magnetic_order": "none", "dimensions_of_bonding": 3, "is_polar": false, "nearest_neighbours_Å": {"Ni–Si": 2.33, "Ca–Ni": 2.86, "La–Ni": 2.91}, "neighbours": {"Ca": "8 Ni (2 at 2.86 and 6 at 3.08 Å) and 6 Si at 3.35 Å", "La": "8 Ni (2 at 2.91 and 6 at 3.12 Å), 6 Si at 3.42 Å and 6 La at 3.99 Å", "Ni1": "3 Si at 2.34 Å, 3 Ni at 2.44 Å, 1 Ca at 2.86 Å and 3 La at 3.12 Å", "Ni2": "3 Si at 2.33 Å, 3 Ni at 2.44 Å, 1 La at 2.91 Å and 3 Ca at 3.08 Å", "Si": "6 Ni (3 at 2.33 and 3 at 2.34 Å), 3 Ca at 3.35 Å and 3 La at 3.42 Å [icosahedron]"}, "shortest_distances_of_other_pairs_Å": {"Ca–Ca": 3.99, "Si–Si": 3.99}, "lowest_mixture_of_other_formulas": [{"formula": "CaNi2Si", "space_group": "P6_3/mmc", "share_of_atoms": 0.5, "formation_energy_eV_per_atom": -0.546, "structure_is_from": "the Materials Project"}, {"formula": "LaNi2Si", "space_group": "R-3m", "share_of_atoms": 0.5, "formation_energy_eV_per_atom": -0.661}], "energy_above_that_mixture_meV_per_atom": 10}, "notes_on_the_results": {"notes": ["The formation energy is relative to fcc Ca, double hcp La, ferromagnetic fcc Ni and diamond Si.", "No lower state came from starting with parallel or opposed spins."]}, "run_times": {"relaxation_and_ground_state": ["The learned potential PET-OMat, first guess at the structure, which DFT may not use (8 atoms): 6 s on 4 vCPUs (AMD EPYC).", "r²SCAN single point, 11 runs: from 10 s (8 atoms, 324 k-points, light settings) to 30 s (16 atoms, 162 k-points, spin-polarised, light settings) on 4 vCPUs (AMD EPYC), summing to 3.4 min.", "r²SCAN single point (16 atoms, 200 k-points, spin-polarised, light settings): 20 s on 16 vCPUs (AMD EPYC).", "r²SCAN relaxation (8 atoms, 400 k-points, 5 steps): 28 s on 4 vCPUs (AMD EPYC).", "r²SCAN relaxation (8 atoms, 735 k-points, 5 steps): 8 s on 16 vCPUs (AMD EPYC).", "r²SCAN single point with band energies (8 atoms, 400 k-points, bands at 156 k-points): 31 s on 4 vCPUs (AMD EPYC).", "Together these used 25 vCPU-minutes."]}}